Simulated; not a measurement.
{"formula": "CdFe2O4", "space_group": "Fd-3m", "property": "surface energy and band edges", "of": {"face": "(3 1 1)", "terminations": ["half a plane of O, with Fe at 0.53 Å beneath it as cut", "half a plane of O, with O at 0.09 Å beneath it as cut"]}, "method": {"name": "r²SCAN+U (U = 2.5 eV on Fe) on a slab, with HSE06 for the band edges that are marked so", "program": "dft", "known_error": "Magnets with a gap are untested, and on ten faces of other crystals ionisation energies were on average 0.8 eV too low in r²SCAN and 0.4 eV off in HSE06, and up to 1.7 and 1.1 too low. No slab in those tests had a U."}, "notes": ["The slab was started in the crystal's magnetic order, and no other was tried at the face.", "The band edges are the crystal's own, and leave out the face's states in the gap, which either side may hold.", "The moments are sizes, for each element's outermost atoms, however deep those lie. Each is within a sphere whose radius is about 0.4 of its atom's shortest bond, so a change in that bond at the face changes the value by that alone.", "The cut leaves half of one plane on each side, and a face that ends in a whole plane can have very different values.", "The cut breaks 12.7 Fe–O (2.04 to 2.05 Å) and 4.8 Cd–O (2.15 Å) bonds per nm², for the two new faces together.", "The slab's two sides differ, so its energy and stress are their means, and any pair of numbers is in the order of the terminations.", "With a U, the d or f electrons at a face may have several states, and no other was sought.", "The slab is bare and stoichiometric. A learned potential (PET-OMat) chose its cut and starting positions, from which r²SCAN+U relaxed it, with its middle held. A reconstruction may have been missed.", "The remaining notes are on the crystal's structure and ground state.", "In our tests on oxides, the gap in r²SCAN with a U missed measured ones by 0.5 eV on average, and was about as often too wide as too narrow.", "r²SCAN+U can choose the wrong magnetic order, or give one to a crystal that really has none."], "caution": "Some of these results are doubtful; see the notes after them.", "structure": {"origin_choice": 2, "cell": {"a": 8.733}, "sites": [["Cd", "8a", 0.125, 0.125, 0.125], ["Fe", "16d", 0.5, 0.5, 0.5], ["O", "32e", 0.2673, 0.2673, 0.2673]], "relaxed_in": "r²SCAN+U (U = 2.5 eV on Fe)", "starting_structure": "a calculated one from the Materials Project", "slab": {"atoms": 168, "thickness_A": 15.8, "surface_cell": {"a": 10.67, "b": 12.34, "gamma": 106.4}}}, "values": {"mean_surface_energy_J_per_m2": 1.24, "ionisation_energy_eV": [6.59, 5.86], "electron_affinity_eV": [4.19, 3.46], "ionisation_energy_hse06_eV": [7.32, 6.42], "electron_affinity_hse06_eV": [3.93, 3.03], "filled_surface_states_above_valence_top_eV": 0.68, "empty_surface_states_below_conduction_bottom_eV": 1.02, "mean_tensile_surface_stress_averaged_over_directions_N_per_m": 0.9, "outer_atoms_move_out_from_slab_middle_A": [{"O": {"least": -0.29, "greatest": -0.13}}, {"O": 0.04}], "moment_within_spheres_of_topmost_atoms_μB": [{"Fe": {"least": 3.01, "greatest": 3.68}}, {"Fe": {"least": 3.19, "greatest": 3.89}}], "their_moment_within_spheres_in_the_crystal_μB": [{"Fe": 4.02}, {"Fe": 4.02}]}, "ground_state": {"method": "r²SCAN+U", "program": "dft", "energy_above_hull_meV_per_atom": 15, "magnetic_order": "antiferromagnetic"}, "notes_on_the_results": {"notes": ["Those differ slightly, which adds to the error of any difference between the runs, and can by itself fail a check.", "Relaxing forms new Cd–O bonds of 2.26 Å in place of severed ones.", "It moves O atoms by up to 1.2 Å, so the values are of a face that has rearranged, and may no longer end as it was cut.", "The slab has a gap of at most 0.7 eV. That may be because its faces have states of their own or charge passes between them, but also because its d or f electrons have filled other orbitals than in the crystal, so all its values are doubtful.", "The surface stress isn't converged with thickness: a thinner slab gives 1.3 N/m.", "Another cut of this face gives 1.26 J/m².", "The remaining notes are on the crystal's structure and ground state.", "In its magnetic order, a distortion strains the crystal by up to 0.5%, which is averaged out in the structure that is given."]}, "run_times": {"this_property": ["The learned potential PET-OMat, first guess at the structure, which DFT may not use (28 atoms): 12 s on 4 vCPUs (Intel Xeon).", "The learned potential PET-OMat, screening and relaxations of candidate slabs, 5 runs: from 1.7 min (at most 96 atoms, 1 face) to 10 min (at most 184 atoms, 2 faces) on 16 vCPUs (AMD EPYC), summing to 23 min.", "r²SCAN+U single point, 21 runs (spin-polarised): from 23 s (28 atoms, 105 k-points) to 16 min (168 atoms, 4 k-points, cell with vacuum) on 16 vCPUs, summing to 1.8 h.", "r²SCAN+U single point, 4 runs (28 atoms, spin-polarised): from 17 s (48 k-points) to 59 s (40 k-points) on 4 vCPUs (AMD EPYC), summing to 2.7 min.", "r²SCAN+U single point, 3 runs (spin-polarised, cell with vacuum): from 15 min (112 atoms, 54 k-points) to 58 min (168 atoms, 30 k-points) on 32 vCPUs, summing to 98 min.", "r²SCAN+U relaxation in a fixed cell, 6 runs (spin-polarised, cell with vacuum): from 4.4 min (112 atoms, 4 k-points, 10 steps) to 77 min (168 atoms, 6 k-points, 15 steps) on 16 vCPUs (AMD EPYC), summing to 1.8 h.", "r²SCAN+U single point with band energies, 3 runs (spin-polarised, cell with vacuum): from 11 min (112 atoms, 15 k-points, bands at 17 k-points) to 28 min (168 atoms, 9 k-points, bands at 14 k-points) on 16 vCPUs (AMD EPYC), summing to 52 min.", "r²SCAN+U single point with band energies (28 atoms, 32 k-points, bands at 1 k-point, spin-polarised): 28 s on 4 vCPUs (AMD EPYC).", "HSE06 single point with band energies (28 atoms, 32 k-points, bands at 3 k-points, spin-polarised): 4.1 min on 16 vCPUs (AMD EPYC).", "HSE06 single point, 3 runs (spin-polarised, cell with vacuum): from 8.3 min (112 atoms, 2 k-points) to 17 min (112 atoms, 4 k-points) on 16 vCPUs (AMD EPYC), summing to 38 min.", "r²SCAN+U single point (84 atoms, 12 k-points, spin-polarised, cell with vacuum): 22 min on 16 vCPUs (AMD EPYC).", "Together these used 148 vCPU-hours.", "These runs were for 7 cuts of its faces together."]}}